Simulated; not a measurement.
{"formula": "Y4Co3", "space_group": "R-3m", "property": "altermagnetism and spin splitting", "method": {"name": "r²SCAN", "program": "dft", "known_error": "Its classing of a given order agreed with a second analysis for all 137 antiferromagnets in our tests, so it is as sure as the calculated order and structure."}, "notes": ["In the calculated order, spins are opposed in 1/3 of the Co1–Co2 pairs at 3.33 Å and in 2/3 of the Co2–Co2 pairs at 4.66 Å. An element's sites are numbered as they come in the structure. The real crystal's pattern can be another.", "The remaining notes are on the crystal's structure and ground state.", "r²SCAN puts the magnetic metals Cr, Fe and Co too low in energy beside many of their compounds, so one that has been made can seem unstable, most of all where that element is among its competing phases.", "r²SCAN can give a metal moments that are too large, or that the real one lacks, and can choose the wrong order."], "caution": "The crystal's structure or ground state is in some doubt; see the notes after the results.", "structure": {"cell": {"a": 4.764, "c": 23.236}, "sites": [["Y", "6c", 0, 0, 0.1252], ["Y", "6c", 0, 0, 0.376], ["Co", "3a", 0, 0, 0], ["Co", "6c", 0, 0, 0.2525]], "relaxed_in": "r²SCAN", "starting_structure": "a guess, made by putting other elements into a known structure and scaling its cell"}, "values": {"is_altermagnet": false, "largest_spin_moment_within_a_sphere_μB": 1.38}, "ground_state": {"method": "r²SCAN", "program": "dft", "energy_above_hull_meV_per_atom": 95, "magnetic_order": "antiferromagnetic"}, "notes_on_the_results": {"notes": ["It isn't an altermagnet, since a translation takes one spin's atoms to the other's, which makes the two spins' bands the same at every k-point. None of the orders that were searched is one.", "The remaining notes are on the crystal's structure and ground state.", "In its magnetic order, a distortion strains the crystal by up to 1.0% and shifts atoms by up to 0.03 Å, which is averaged out in the structure that is given."]}}